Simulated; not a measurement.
{"fragment": "SiH2N(CH3)2", "formula": "SiC2H8N", "face": "tetragonal WSi₂(112)", "about": "Part of a network of reactions for the thermal atomic layer deposition of WSi2 on itself. The slab was cut from the crystal at rev-vdW-DF2's lattice (a = 3.226, c = 7.858 Å), and is 8.4 Å thick, with its lowest 57% of atoms held and Si outermost. In rev-vdW-DF2 it had the lowest surface energy of 19 endings of 9 low-index faces that aren't polar, each in its smallest cell, at chemical potentials midway between those of the film's equilibria with its two neighbouring solids. In rev-vdW-DF2's tests of this slab with Cl, CO and an adatom, a finer k-mesh than the energies' moved an energy of adsorption by up to 0.005 eV (0.3%), a wider cell (where the site was the same) by 0.04 eV (2.4%), and more held layers by 0.09 eV (5.5%), where the percentages are of those energies' mean size. Its outer atoms shift off their symmetric places, in patterns that lie within 0.02 eV a cell of one another. The film is taken to be this form of the crystal, though it may grow in another, or be amorphous.", "method": "Plane-wave PAW DFT. rev-vdW-DF2 made the structures and vibrations, from starts that learned potentials proposed, and r²SCAN+rVV10, optB88-vdW and RPBE are single points on those structures. optB88-vdW is close kin to rev-vdW-DF2, so their agreement shows little, and RPBE has no dispersion, so it binds large fragments too weakly. A star marks what is adsorbed. Each fragment is alone in its cell on a clean face, where a film that grows is crowded and rough. Energies are electronic, with no zero-point energy unless they say so. The slab is W24Si60, with its lowest 48 atoms held, in a cell of 1.24 nm² by 25 Å, with a dipole correction. Its k-mesh is 2×2 shifted for structures and 3×3 for energies, which are extrapolated from a Gaussian smearing of 0.2 eV. Each energy had a search for lower electronic states. rev-vdW-DF2's also tested for a magnet, and the other methods have spin only where it found one. Free molecules and solids were relaxed in rev-vdW-DF2 too, in cells and meshes of their own, and each method has one cutoff for them and the slab. Atoms count as bonded within 1.22 times the sum of their covalent radii plus 0.1 Å, and hollows of different stacking aren't told apart. Wavenumbers are with the slab held still, so by the reduced mass the stretch of a bond to one of its atoms is too low, by up to about half where that atom is much the lighter.", "search": "The learned potential PET-MAD relaxed 112 starts, which were made by docking it at random sites. It then tried 64 changes to the lowest. Another learned potential relaxed 144 more starts. DFT relaxed 3 of the proposed structures.", "known_errors": ["Against 9 binding energies of H, O and small molecules on Ru, Rh and Ir, derived from measurements, the mean absolute error was 0.33 eV (29% of the mean size) in rev-vdW-DF2, 0.49 (43%) in r²SCAN+rVV10, 0.33 (29%) in optB88-vdW and 0.29 (25%) in RPBE. In rev-vdW-DF2, all of them were too strong. RPBE's error is mostly that of NH₃ and two alkanes, which it binds too weakly or not at all. In rev-vdW-DF2, 7 differences between them of over 0.2 eV (0.61 on average) were 25% off, and 100% had the right sign. So rev-vdW-DF2 missed our pass mark (0.2 eV and 25%, with differences under 50% off and 85% right in sign). Trends between faces are barely tested. No measured case had a halogen, a precursor or a large ligand, or was on Mo or a compound.", "A random 75 early fragments were searched again, about three times as hard and from another seed. In rev-vdW-DF2 that found a state over 0.1 eV lower (3% of a mean formation energy) in 6 of them, by at most 0.8 eV. The larger ones among them had had about 50 to 65 starts on PET-MAD, where later ones have 112."], "first_starts_that_became_something_else_on_PET-MAD": {"SiHN(CH3)2* + H*": 6}, "formation_energy_eV": {"reaction": "2 CH4(g) + NH3(g) + SiH4(g) → SiH2N(CH3)2* + 3.5 H2(g)", "rev-vdW-DF2": -0.2, "r²SCAN+rVV10": -0.09, "optB88-vdW": -0.18, "RPBE": 1.3, "range": "1.50 eV, 339% of their mean size (0.11 eV without RPBE)", "signs": "differ, but only by RPBE's"}, "in_rev-vdW-DF2": {"bonded": "N to 1 Si; Si to 2 Si and 1 W", "bonds_to_the_slab_Å": {"N5–Si(s)": [1.89], "Si10–Si(s)": [2.56, 2.85], "Si10–W(s)": [2.58]}, "own_bonds_Å": {"C1–N5": 1.48, "N5–C6": 1.48, "N5–Si10": 2.04, "Si10–H11": 1.5, "Si10–H12": 1.5}, "bader_charge_e": -0.34, "bader_charges_e": {"C1": 0.29, "N5": -1.47, "C6": 0.29, "Si10": 1.73}, "work_function_eV": {"clean": 4.63, "with_it": 4.11}, "d_band_centre_of_the_bonded_atoms_when_clean_eV": -0.31, "largest_move_of_a_slab_atom_Å": 0.25, "poses_and_their_eV_above_it_on_the_structures_mesh": [["N to 1 Si; Si to 2 Si and 1 W", 0.0], ["N to 1 Si; Si to 2 Si and 1 W", 0.03], ["N to 1 Si; Si to 2 Si and 1 W", 0.06]], "structure_Å": "C1 0.00 0.00 2.51; H2 0.79 0.77 2.54; H3 -0.86 0.41 1.96; H4 -0.32 -0.24 3.54; N5 0.50 -1.23 1.85; C6 1.62 -1.79 2.65; H7 1.99 -2.71 2.19; H8 1.26 -2.01 3.66; H9 2.45 -1.06 2.71; Si10 -0.96 -2.58 1.41; H11 -0.32 -3.71 2.16; H12 -2.01 -1.94 2.27; Si(s) 0.95 -0.97 0.03; W(s) -0.95 -2.41 -1.16; Si(s) -2.56 -4.16 0.18"}, "run_times": ["a search for a fragment's poses with the learned potential PET-MAD (96 atoms): 475 s on 16 vCPUs (AMD EPYC).", "relaxations with a learned potential, and not DFT (96 atoms): 30 s on one shared H100.", "rev-vdW-DF2 relaxation of a slab, 4 runs (84 to 96 atoms): 26 to 354 s each on 16 vCPUs (AMD EPYC, Intel Xeon).", "rev-vdW-DF2 single point on a slab, with a search for lower electronic states, 3 runs (84 to 96 atoms): 16 to 200 s each on 16 vCPUs (AMD EPYC).", "r²SCAN+rVV10 single point on a slab, with a search for lower electronic states, 2 runs (84 to 96 atoms): 82 to 355 s each on 16 vCPUs (AMD EPYC, Intel Xeon).", "optB88-vdW single point on a slab, with a search for lower electronic states, 2 runs (84 to 96 atoms): 29 to 35 s each on 16 vCPUs (AMD EPYC).", "RPBE single point on a slab, with a search for lower electronic states, 2 runs (84 to 96 atoms): 19 to 32 s each on 16 vCPUs (AMD EPYC).", "rev-vdW-DF2 force constants of an adsorbate by finite differences in the DFT code, 2 runs (96 atoms): 394 to 636 s each on 16 vCPUs (AMD EPYC)."]}